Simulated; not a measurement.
{"formula": "MnFe2Co3", "space_group": "P4/mmm", "property": "Bader charges", "method": {"name": "r²SCAN, with Bader's analysis of the density", "program": "our DFT code", "known_error": "In our tests on over 100 crystals, our DFT code's and VASP's mean charges of an element differed by 0.01 e in the median, and by about 0.3 e at most, in perchlorates, where our DFT code's match a calculation with all the electrons."}, "notes": ["Sites are numbered by element in the order of the structure's list, and are given only where an element's atoms differ by 0.05 e or more.", "A Bader charge is not an oxidation state: in a salt it's usually smaller, and in an alloy it also counts how the atoms share the space.", "Our own script averages the atoms' charges, and gives any maximum of the density on a bond between two like atoms of a non-metal or metalloid to those atoms.", "Electrons between the atoms, as in an electride, count as an atom's unless the density has a maximum there.", "The remaining notes are on the crystal's structure and ground state.", "r²SCAN puts the magnetic metals Cr, Fe and Co too low in energy beside many of their compounds, so one that has been made can seem unstable, most of all where that element is among its competing phases.", "r²SCAN can give a metal moments that are too large, or that the real one lacks, and can choose the wrong order."], "structure": {"cell": {"a": 2.841, "c": 8.556}, "sites": [["Mn", "1a", 0, 0, 0], ["Fe", "2g", 0, 0, 0.3335], ["Co", "1d", 0.5, 0.5, 0.5], ["Co", "2h", 0.5, 0.5, 0.1752]], "relaxed_in": "r²SCAN", "starting_structure": "a calculated one from the Alexandria database"}, "values": {"mean_charges_e": {"Mn": 0.46, "Fe": 0.27, "Co": -0.33}, "charges_of_unlike_sites_e": {"Co1": -0.26, "Co2": -0.37}, "mean_basin_volumes_Å3": {"Mn": 11.0, "Fe": 10.8, "Co": 12.2}}, "ground_state": {"method": "r²SCAN", "program": "our DFT code", "energy_above_hull_meV_per_atom": 2, "magnetic_order": "ferromagnetic"}, "run_times": {"this_property": ["Our DFT code, r²SCAN single point with Bader charges (6 atoms, 1,152 k-points, spin-polarised): 58 s on 4 vCPUs (AMD EPYC)."]}}